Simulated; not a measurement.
{"formula": "GdTaO4", "space_group": "Cmc2_1", "property": "phonon spectrum", "method": {"name": "harmonic phonons by finite displacements in r²SCAN", "program": "Our DFT code for the forces and phonopy 4.13 for the interpolation, with our own scripts for the force constants and sums", "known_error": "In our tests of r²SCAN, 11 of 136 crystals with a measured structure had an imaginary mode, and in 7 crystals whose lowest mode was at 20i to 73i cm⁻¹, VASP's lay within 9 cm⁻¹ of it."}, "notes": ["The force constants are from frozen waves at 6 distinct wavevectors, on a superlattice that is at least 7 Å across.", "The LO–TO splitting is from Born charges and ε∞ found by perturbation theory in our DFT code with PBEsol, on the crystal as relaxed in PBEsol, so the longitudinal modes and the highest frequency are less sure than the rest.", "The optical frequencies at Γ are without the shift of the longitudinal modes.", "The zone's boundary is listed only where a wave doubles the cell.", "The dispersion's lines are in the reciprocal axes of the conventional cell, and run from Γ up to the wave that doubles the primitive cell. A point with * is interpolated, which is least sure for the lowest branches, and can make a real mode imaginary. At ζ = 0 the longitudinal modes have their shift for that direction. On a superlattice under 10 Å across, a low mode with * can be off by half or more, as one was in our test of HfVGe. A mode with * that lies below the lowest calculated one may be the interpolation's own error.", "A negative frequency is an imaginary one.", "Wavevectors q are in the reciprocal axes of the conventional cell. After ≡ comes the shortest equivalent one.", "The values leave out spin–orbit coupling.", "The remaining notes are on the crystal's structure and ground state.", "In a wide-gap oxide of Ti, V, Nb, Ta, Mo or W, the gap in r²SCAN is typically 0 to 15% below the measured edge of absorption, by our tests.", "r²SCAN can choose the wrong magnetic order, or give one to a crystal that really has none."], "caution": "Some of these results are doubtful; see the notes after them.", "values": {"has_imaginary_modes": true, "most_imaginary_frequency_cm-1": -83, "most_imaginary_at": "q = (1/2, 1/2, 0)", "highest_frequency_cm-1": 939, "optical_frequencies_at_gamma_cm-1": [64, 87, 91, 98, 103, 114, 140, 147, 159, 184, 217, 240, 266, 271, 274, 293, 298, 317, 336, 348, 381, 397, 433, 449, 466, 489, 506, 621, 626, 655, 693, 713, 868], "highest_longitudinal_frequency_at_gamma_cm-1": 906, "frequencies_at_zone_boundary_cm-1": {"q = (1/2, 1/2, 0)": [-83, -29, 82, 86, 99, 108, 114, 121, 141, 156, 178, 190, 203, 240, 256, 260, 282, 291, 298, 309, 354, 393, 400, 406, 426, 438, 468, 477, 549, 552, 617, 629, 668, 683, 907, 939], "q = (1/2, 1/2, 1/2)": [-28, -28, 72, 72, 97, 97, 122, 122, 159, 159, 180, 180, 207, 207, 256, 256, 296, 296, 332, 332, 384, 384, 404, 404, 440, 440, 482, 482, 532, 532, 611, 611, 680, 680, 922, 922], "q = (1, 0, 0) ≡ (0, 1, 0)": [39, 53, 60, 68, 83, 92, 93, 103, 120, 134, 156, 180, 199, 218, 253, 279, 281, 284, 299, 304, 312, 341, 346, 404, 406, 431, 455, 495, 497, 578, 618, 628, 698, 712, 716, 909], "q = (1, 0, 1/2) ≡ (0, 1, 1/2)": [59, 59, 61, 61, 91, 91, 95, 95, 140, 140, 170, 170, 197, 197, 237, 237, 292, 292, 310, 310, 322, 322, 404, 404, 413, 413, 475, 475, 528, 528, 624, 624, 649, 649, 839, 839], "q = (0, 0, 1/2)": [62, 62, 65, 65, 91, 91, 104, 104, 129, 129, 156, 156, 207, 207, 258, 258, 288, 288, 298, 298, 327, 327, 412, 412, 416, 416, 481, 481, 518, 518, 624, 624, 658, 658, 838, 838]}, "dispersion_cm-1": {"(ζ, 0, 0)": {"ζ = 0": [0, 0, 0, 64, 87, 91, 98, 103, 114, 140, 147, 159, 217, 240, 266, 268, 271, 274, 293, 317, 336, 348, 378, 381, 397, 449, 466, 489, 494, 506, 621, 655, 693, 713, 811, 868], "ζ = 1/2*": [-84, 21, 79, 81, 98, 111, 111, 121, 142, 156, 179, 182, 215, 236, 258, 258, 282, 289, 300, 305, 366, 382, 399, 409, 428, 439, 469, 475, 551, 551, 616, 630, 667, 683, 907, 939], "ζ = 1": [39, 53, 60, 68, 83, 92, 93, 103, 120, 134, 156, 180, 199, 218, 253, 279, 281, 284, 299, 304, 312, 341, 346, 404, 406, 431, 455, 495, 497, 578, 618, 628, 698, 712, 716, 909]}, "(0, ζ, 0)": {"ζ = 0": [0, 0, 0, 64, 91, 98, 103, 114, 122, 141, 147, 179, 184, 217, 266, 269, 274, 293, 293, 298, 317, 336, 358, 397, 420, 433, 449, 489, 505, 578, 621, 626, 693, 710, 713, 906], "ζ = 1/2*": [27, 32, 46, 63, 91, 95, 100, 103, 128, 131, 153, 179, 190, 218, 257, 276, 281, 289, 295, 298, 315, 335, 355, 402, 412, 432, 452, 489, 504, 578, 619, 627, 696, 711, 714, 907], "ζ = 1": [39, 53, 60, 68, 83, 92, 93, 103, 120, 134, 156, 180, 199, 218, 253, 279, 281, 284, 299, 304, 312, 341, 346, 404, 406, 431, 455, 495, 497, 578, 618, 628, 698, 712, 716, 909]}, "(0, 0, ζ)": {"ζ = 0": [0, 0, 0, 64, 87, 91, 98, 103, 132, 140, 150, 159, 184, 217, 240, 266, 271, 281, 298, 317, 322, 348, 381, 397, 411, 433, 466, 489, 506, 548, 621, 626, 655, 710, 789, 868], "ζ = 1/4*": [44, 45, 65, 70, 90, 91, 95, 99, 125, 139, 152, 155, 194, 213, 248, 259, 279, 293, 294, 313, 318, 342, 388, 402, 419, 429, 476, 483, 506, 540, 622, 625, 652, 686, 809, 860], "ζ = 1/2": [62, 62, 65, 65, 91, 91, 104, 104, 129, 129, 156, 156, 207, 207, 258, 258, 288, 288, 298, 298, 327, 327, 412, 412, 416, 416, 481, 481, 518, 518, 624, 624, 658, 658, 838, 838]}}, "density_of_states": {"bin_width_cm-1": 50, "percent_of_modes": [2, 12, 11, 9, 6, 11, 6, 6, 8, 6, 5, 0, 5, 5, 0, 0, 1, 2, 2], "percent_imaginary": 1.0}, "mean_frequency_cm-1": null, "zero_point_energy_meV_per_atom": null, "vibrational_entropy_J_per_K_mol_atoms": null, "isochoric_heat_capacity_J_per_K_mol_atoms": null}, "structure": {"cell": {"a": 3.88, "b": 14.958, "c": 5.468}, "sites": [["Gd", "4a", 0, 0.1865, 0], ["Ta", "4a", 0, 0.4152, 0.0564], ["O", "4a", 0, 0.0949, 0.6039], ["O", "4a", 0, 0.2995, 0.2739], ["O", "4a", 0, 0.3341, 0.7835], ["O", "4a", 0, 0.473, 0.398]], "relaxed_in": "r²SCAN", "starting_structure": "a calculated one from the Alexandria database"}, "ground_state": {"method": "r²SCAN", "program": "our DFT code", "energy_above_hull_meV_per_atom": 70, "magnetic_order": "antiferromagnetic"}, "notes_on_the_results": {"notes": ["There are imaginary modes at 2 of the 6 wavevectors that were calculated. The lowest calculated mode is 83i cm⁻¹ at q = (1/2, 1/2, 0). It has 83% of its kinetic energy on O and 14% on Gd. O moves furthest. So the crystal would distort at 0 K, unless zero-point motion prevents it. Heat can make such a structure stable, which harmonic phonons can't show.", "The sums over the modes don't count as values, since they need every mode to be real. With every imaginary mode, which is 1.0% of all, taken as a real one of the same size, the sums over the zone give a mean frequency of 338 cm⁻¹, a zero-point energy of 62.9 meV per atom, and at 298 K an entropy of 22.7 and a heat capacity of 19.4 J/(K·mol of atoms). The lowest gap in the spectrum runs from 578 to 609 cm⁻¹.", "The forces are those of its calculated antiferromagnetic order at 0 K.", "The remaining notes are on the crystal's structure and ground state.", "The crystal lies 70 meV per atom above another structure of this formula, one from the Materials Project in space group P2/c."]}, "run_times": {"this_property": ["Our DFT code, r²SCAN single point (12 atoms, 96 k-points, spin-polarised): 33 s on 4 vCPUs (AMD EPYC).", "Our DFT code, r²SCAN single point, 96 runs (spin-polarised): from 11 s (12 atoms, 96 k-points) to 45 s (24 atoms, 48 k-points) on 16 vCPUs (AMD EPYC), summing to 41 min.", "Our DFT code, PBEsol single point (12 atoms, 60 k-points, spin-polarised): 15 s on 4 vCPUs (AMD EPYC).", "Our DFT code, PBEsol single point (12 atoms, 288 k-points, spin-polarised): 17 s on 16 vCPUs (AMD EPYC).", "Our DFT code, PBEsol relaxation (12 atoms, 60 k-points, spin-polarised, 8 steps): 26 s on 4 vCPUs (AMD EPYC).", "Our DFT code, PBEsol single point with band energies, 3 runs (12 atoms, 288 k-points, spin-polarised): from 17 s (bands at 30 k-points) to 26 s (bands at 134 k-points) on 16 vCPUs (AMD EPYC), summing to 62 s.", "Our DFT code, PBEsol DFPT permittivity and Born charges with their ground state (12 atoms, 60 k-points, further k-points of its own for the field's response, spin-polarised): 40 s on 16 vCPUs (AMD EPYC).", "phonopy, phonon spectrum and thermal properties from given force constants (12 atoms): 8 s on 4 vCPUs (Intel Xeon).", "phonopy, phonon density of states from given force constants (12 atoms): 4 s on 4 vCPUs (Intel Xeon).", "phonopy, phonon dispersion from given force constants (12 atoms): 1 s on 4 vCPUs (Intel Xeon).", "Together these used 12 vCPU-hours."]}}